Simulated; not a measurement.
{"formula": "AgCuHgSiSe4", "space_group": "I-4", "property": "point defect", "of": {"defect": "La on Hg's site"}, "method": {"name": "r²SCAN supercell at one k-point, searched from several starting structures in PBEsol, corrected for its size, and set against HSE06's band edges", "program": "VASP 6.6.1, with our DFT code for the band edges and the permittivity, and pydefect 0.10.1 for the correction", "known_error": "Twenty donors' levels were 0.15 eV from measured ones on average, but the seven deeper than 0.1 eV were 0.4 off and the worst 1.4; formation energies were 0.5 eV off for Schottky and Frenkel pairs, nearly all in halides, and a like calculation of neutral oxygen vacancies was 0.8 eV off."}, "notes": ["Charges from +1 to −1 were calculated, in a supercell of 48 atoms whose images lie 10.8 Å apart. There, at one mean-value k-point, away from Γ, VASP relaxed eight defect structures with PBEsol, and then, with r²SCAN, the best at each charge that the defect held. A relaxation stops, often at its first step in the second functional, once it is predicted to gain under 4 meV more in the first or 8 meV in the second, and that gain is counted. One that runs out of steps may have up to 50 meV left. The size correction (after Kumagai and Oba) uses a static permittivity of 11.9 to 18.4 by axis, from our DFT code's perturbation theory with r²SCAN. That functional gives this crystal a direct gap of only 0.17 eV, so the permittivity is a rough one, from a coarse k-mesh that avoids the points of high symmetry.", "The band edges are HSE06's, by our DFT code, 0.8 eV apart. Aligned by the mean electrostatic potential, HSE06's valence-band top lies 0.51 eV below r²SCAN's, and its conduction-band bottom 0.17 eV above r²SCAN's, whose gap is 0.17 eV with the supercell's settings. These values leave out spin–orbit coupling, which narrows the ground state's gap by 0.04 eV. Unless it is said below, a deep level stays put while those edges move, so its depth changes by that edge's shift.", "The remaining notes are on the crystal's structure and ground state.", "r²SCAN puts Cu's and Ag's filled d levels too high, so such a compound's gap is typically 0.6 to 1.1 eV too narrow, and can close."], "caution": "Some of these results are doubtful; see the notes after them.", "values": {"stable_charges": null, "transition_levels": null, "formation_energy_with_fermi_level_at_valence_band_top_eV": null, "formation_energy_with_fermi_level_in_mid_gap_eV": null}, "structure": {"cell": {"a": 5.864, "c": 11.209}, "sites": [["Ag", "2a", 0, 0, 0], ["Cu", "2b", 0, 0, 0.5], ["Hg", "2c", 0, 0.5, 0.25], ["Si", "2d", 0, 0.5, 0.75], ["Se", "8g", 0.2034, 0.2641, 0.6251]], "relaxed_in": "r²SCAN", "starting_structure": "a calculated one from the Open Quantum Materials Database"}, "ground_state": {"method": "r²SCAN", "program": "our DFT code", "energy_above_hull_meV_per_atom": 8, "magnetic_order": "none"}, "notes_on_the_results": {"notes": ["The defect's levels aren't settled, since at a charge of −1 the whole cell rearranged. Started from the same rearrangement, the perfect supercell gains nothing that matters in PBEsol, so the rearrangement is the defect's own, and reaches too far for this cell.", "The study goes on without counting those runs of the defect, so none of the numbers below is settled. That leaves no calculated state at a charge of −1, though one there may be stable. It may lie far lower, so any formation energy below may be far too high, and any charge beyond those that were calculated is a guess. As the Fermi level rises through the gap, the defect's charge goes from +1 to 0. (+1/0) is shallow: no deeper state of its electron was found, and a hydrogen-like model with a calculated band mass of 0.095 free-electron masses binds it by under 0.01 eV.", "At a charge of +1, it has 4 Se at 2.91 Å, where Hg had 4 Se at 2.72 Å.", "Formation energy, not settled: 1.03 eV with the Fermi level in mid-gap (0.60 eV at the valence-band top and 1.44 eV at the conduction-band bottom), under the conditions of growth that favour the defect most, with chemical potentials, counted from the elements at 0 K, of −5.33 eV for La and 0.00 eV for Hg, in equilibrium with elemental Hg, solid SiSe₂ from the Materials Project, solid Ag₈SiSe₆ from Alexandria, solid Cu₂HgSiSe₄ from the Materials Project and solid La₃CuSiSe₇ from the Materials Project. These energies put the crystal 8 meV per atom above its competing phases of other formulas, which is within the functional's error, so it is taken as level with them, which narrows the chemical potentials' range or fixes them.", "At a charge of −1 at least one starting structure didn't settle, or rearranged the whole cell, and is left out. Where La has a partly filled d or f shell, its levels are less sure, since r²SCAN misplaces such a shell. At a charge of −1 the extra electrons spread widely from each of the search's usual starting structures that settled in PBEsol, whose conduction band lies too low. So four distorted starting structures were relaxed again at a k-point where that band lies 0.61 eV higher. The lowest structure that kept those electrons localised is the best at that charge back at the usual k-point, but its distortion reaches too far for this cell. A DX centre isn't ruled out.", "These further numbers aren't settled. A state at a charge of −1 isn't counted, since the whole cell rearranged. If it is counted, then by r²SCAN's own states, at +1 and −1, the uncounted state at a charge of −1 misses being stable by 0.57 eV.", "With so narrow a gap in r²SCAN the bands are far from parabolic, so the band mass is rough, and so is a shallow level's depth. Only the nearest neighbours are listed, so longer bonds may be left out."]}, "run_times": {"this_property": ["Our DFT code, r²SCAN single point (8 atoms, 4×4×4 k-mesh): 10 s on 4 vCPUs (AMD EPYC).", "Our DFT code, HSE06 single point with band energies, 2 runs (8 atoms, 75 k-points): 58 s (bands at 2 k-points) and 87 s (bands at 3 k-points) on 16 vCPUs (AMD EPYC).", "Our DFT code, HSE06 single point (8 atoms, 75 k-points): 43 s on 16 vCPUs (AMD EPYC).", "Our DFT code, r²SCAN single point with band energies (8 atoms, 5×5×5 k-mesh, bands at 4 k-points): 13 s on 4 vCPUs (AMD EPYC).", "Our DFT code, r²SCAN DFPT permittivity and Born charges with their ground state (8 atoms, 4×4×4 k-mesh): 3.9 min on 16 vCPUs (AMD EPYC).", "Our DFT code, r²SCAN DFPT Γ-point phonons with their ground state (8 atoms, 4×4×4 k-mesh): 9.1 min on 16 vCPUs (AMD EPYC).", "pydefect, finite-size charge corrections, 9 runs: 2 to 4 s each on 4 vCPUs, summing to 20 s.", "Its runs, timed or not, include those on the perfect crystal, and any on an element, but not those behind its hull of competing phases."]}}